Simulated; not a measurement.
{"formula": "LaPtAuCd2", "space_group": "I4mm", "property": "plasma frequency and Fermi velocity", "method": {"name": "r²SCAN", "program": "The DFT code and BoltzTraP2 26.3.1", "known_error": "In our tests on 28 metals, its plasma frequencies missed the measured ones by 13% in the median and were mostly too high, most of all in the magnets Fe and FeSn, at 1.7 and 2.6 times the measured."}, "notes": ["BoltzTraP2 interpolated the bands from 525 irreducible k-points. The sums over the Fermi surface are at 300 K, without spin–orbit coupling. The plasma frequency is Drude's, unscreened. All electrons are taken to have one mean free path λ, which isn't calculated. Correlations that make electrons heavier are left out."], "structure": {"cell": {"a": 4.146, "c": 13.224}, "sites": [["La", "2a", 0, 0, 0], ["Pt", "2a", 0, 0, 0.4111], ["Au", "2a", 0, 0, 0.6152], ["Cd", "4b", 0, 0.5, 0.2645]], "relaxed_in": "r²SCAN", "starting_structure": "a calculated one from the Open Quantum Materials Database"}, "values": {"plasma_frequency_eV": 4.68, "rms_fermi_velocity_1e5_m_per_s": 6.16, "resistivity_times_mean_free_path_1e-16_ohm_m2": 14.5, "lowest_plasma_frequency_eV": 4.54, "highest_plasma_frequency_eV": 4.75, "resistivity_times_mean_free_path_along_best_axis_1e-16_ohm_m2": 13.8, "resistivity_times_mean_free_path_along_worst_axis_1e-16_ohm_m2": 16.0}, "ground_state": {"method": "r²SCAN", "program": "dft", "energy_above_hull_meV_per_atom": 3, "magnetic_order": "none"}, "notes_on_the_results": {"notes": ["The plasma frequency is 4.75 eV in the ab plane and 4.54 along c, with a root mean square of 4.68. On their own k-mesh, these sums have 0.50 states per eV and atom at the Fermi level.", "The resistivity times λ is 13.8 × 10⁻¹⁶ Ω m² in the ab plane and 16.0 along c, with a harmonic mean of 14.5."]}, "run_times": {"this_property": ["r²SCAN single point with band energies, 4 runs (5 atoms, 400 k-points): from 10 s (bands at 87 k-points) to 22 s (bands at 320 k-points) on 4 vCPUs (AMD EPYC), summing to 65 s.", "r²SCAN single point with band energies (5 atoms, 400 k-points, bands at 525 k-points): 11 s on 16 vCPUs (Intel Xeon).", "BoltzTraP2, band interpolation and Boltzmann transport, 3 runs (5 atoms, 5 bands): from 9 s (87 irreducible k-points) to 11 s (525 irreducible k-points) on 4 vCPUs (Intel Xeon), summing to 29 s.", "Together these used 9.2 vCPU-minutes."]}}